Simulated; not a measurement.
{"formula": "La2Ga3Ge2", "space_group": "C2/m", "property": "Bader charges", "method": {"name": "r²SCAN, with Bader's analysis of the density", "program": "our DFT code", "known_error": "In our tests on over 100 crystals, our DFT code's and VASP's mean charges of an element differed by 0.01 e in the median, and by about 0.3 e at most, in perchlorates, where our DFT code's match a calculation with all the electrons."}, "notes": ["A Bader charge is not an oxidation state: in a salt it's usually smaller, and in an alloy it also counts how the atoms share the space.", "Our own script averages the atoms' charges, and gives any maximum of the density on a bond between two like atoms of a non-metal or metalloid to those atoms.", "Electrons between the atoms, as in an electride, count as an atom's unless the density has a maximum there."], "structure": {"cell": {"a": 11.651, "b": 4.181, "c": 6.624, "beta": 94.77}, "sites": [["La", "4i", 0.3506, 0, 0.2674], ["Ga", "2a", 0, 0, 0], ["Ga", "4i", 0.072, 0, 0.3746], ["Ge", "4i", 0.3529, 0, 0.7831]], "relaxed_in": "r²SCAN", "starting_structure": "a calculated one from the Alexandria database"}, "values": {"mean_charges_e": {"La": 1.45, "Ga": -0.33, "Ge": -0.95}, "mean_basin_volumes_Å3": {"La": 23.5, "Ga": 20.2, "Ge": 26.6}}, "ground_state": {"method": "r²SCAN", "program": "our DFT code", "energy_above_hull_meV_per_atom": 58, "magnetic_order": "none"}, "run_times": {"this_property": ["Our DFT code, r²SCAN single point with Bader charges (7 atoms, 576 k-points): 13 s on 16 vCPUs (AMD EPYC)."]}}